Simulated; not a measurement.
{"formula": "K2PtNpO6", "space_group": "I4/mmm", "property": "plasma frequency and Fermi velocity", "method": {"name": "r²SCAN", "program": "The DFT code and BoltzTraP2 26.3.1", "known_error": "In our tests on 28 metals, its plasma frequencies missed the measured ones by 13% in the median and were mostly too high, most of all in the magnets Fe and FeSn, at 1.7 and 2.6 times the measured."}, "notes": ["BoltzTraP2 interpolated the bands from 2041 irreducible k-points. The sums over the Fermi surface are at 300 K, without spin–orbit coupling. The plasma frequency is Drude's, unscreened. All electrons are taken to have one mean free path λ, which isn't calculated. Correlations that make electrons heavier are left out.", "In reality an actinide's 5f bands are much changed by spin–orbit coupling and by correlation, which are left out, so these figures are only a rough guide wherever those bands reach the Fermi level.", "These are the figures of the magnetic order that is given, and can change much with that order.", "The remaining notes are on the crystal's structure and ground state.", "A partly filled 5f shell has several states in r²SCAN, and a calculation can end in one that is up to 0.1 eV per atom above the lowest, with another gap and another ranking of the magnetic orders.", "The ground state's moments on neptunium are the spins alone, without the orbital moments that spin–orbit coupling brings. The real moments on neptunium, and their order, may be quite different, or they may vanish.", "r²SCAN puts the filled 5f levels of neptunium too high and the empty ones too low, which can close a gap, and then makes its magnetic order unreliable.", "Without a U, r²SCAN can turn an insulating oxide or halide with moments into a metal.", "The magnetic orders were compared without spin–orbit coupling, which is strong on Pt, and can change which is lowest.", "r²SCAN can give a metal moments that are too large, or that the real one lacks, and can choose the wrong order."], "structure": {"cell": {"a": 5.713, "c": 9.814}, "sites": [["K", "4d", 0, 0.5, 0.25], ["Pt", "2a", 0, 0, 0], ["Np", "2b", 0, 0, 0.5], ["O", "4e", 0, 0, 0.3116], ["O", "8h", 0.2374, 0.2374, 0]], "relaxed_in": "r²SCAN", "starting_structure": "a calculated one from the Alexandria database"}, "values": {"plasma_frequency_eV": 1.3, "rms_fermi_velocity_1e5_m_per_s": 1.45, "resistivity_times_mean_free_path_1e-16_ohm_m2": 56.0, "lowest_plasma_frequency_eV": 0.25, "highest_plasma_frequency_eV": 1.59, "resistivity_times_mean_free_path_along_best_axis_1e-16_ohm_m2": 38.8, "resistivity_times_mean_free_path_along_worst_axis_1e-16_ohm_m2": 481, "spin_polarisation_of_current_percent": -98}, "ground_state": {"method": "r²SCAN", "program": "dft", "energy_above_hull_meV_per_atom": 115, "magnetic_order": "ferrimagnetic"}, "notes_on_the_results": {"notes": ["The plasma frequency is 1.59 eV in the ab plane and 0.25 along c, with a root mean square of 1.30.", "The resistivity times λ is 38.8 × 10⁻¹⁶ Ω m² in the ab plane and 481 along c, with a harmonic mean of 56.0.", "The mean plasma frequency is 0.12 eV for the majority spin and 1.30 eV for the minority spin, which add in squares. In these sums the two spins have 0.01 and 0.49 states per eV and atom, with root-mean-square velocities of 1.20 and 1.45 × 10⁵ m/s. With one relaxation time, the current's spin polarisation is 98%, in favour of the minority spin.", "The remaining notes are on the crystal's structure and ground state.", "Spin–orbit coupling takes the ground state's largest spin moment from 0.48 to 0.32 μB."]}, "run_times": {"this_property": ["r²SCAN single point with band energies, 11 runs (10 atoms, 600 k-points, spin-polarised): from 20 s (bands at 50 k-points) to 82 s (bands at 681 k-points) on 16 vCPUs (Intel Xeon), summing to 9.0 min.", "BoltzTraP2, band interpolation and Boltzmann transport, 5 runs (10 atoms, 7 bands): from 4 s (153 irreducible k-points) to 25 s (2,041 irreducible k-points) on 4 vCPUs (AMD EPYC), summing to 44 s.", "Together these used 2.5 vCPU-hours."]}}